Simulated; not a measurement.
{"material": "amorphous Lu₁O₁.₂₉N₀.₁₄ on GaN", "family": "amorphous insulators on GaN and silicon carbide", "design": {"channel": "GaN", "host": "Lu", "guest": null, "share": 0.3, "nitrogen": 0.1}, "what": "one cell of amorphous Lu₁O₁.₂₉N₀.₁₄", "formula": "Lu42N6O54", "method": "Quenched from the melt with the learned potential PET-MAD, which also gave the vibrations, and relaxed with its cell in r²SCAN (our DFT code). The gap with vibrations is from one snapshot, so its difference from the gap at rest is noisy. A gap is at Γ. It passes over one filled level for every 20 anions, and up to as many empty ones that are spread over fewer than ten atoms. The optical permittivity is from r²SCAN in VASP.", "check_against_measurements": {"summary": "Barriers for holes were compared with 18 photoemission values from three groups, mostly of simple oxides on GaN. A change of insulator within one group's values was 0.63 eV off, against 1.03 eV for predicting no change, but among the metal oxides alone it was hardly better than predicting no change. Barriers for electrons failed the same check (1.6 eV off, no better than no change), and oxynitrides, the interface's own dipole and the other properties are unchecked.", "properties": {"barrier for holes": {"bar": "missed, with an error in a change of 0.63 eV, where 0.5 was allowed and predicting no change gives 1.03", "least_change_taken_as_resolved": "0.65 eV"}}, "failed": {"barrier for electrons": "an error in a change of 1.63 eV, against a bar of 0.50 and 1.60 for predicting no change"}}, "known_limit": "Against 12 measured cases on GaN and SiC, ten of this method's conduction edges were within about 0.8 eV, as often high as low. MgO's was about 3 eV too low, and that of an oxide of Al and Ti 1.5 eV too high. So a change in the barrier for electrons between insulators was no better than predicting none.", "caveats": ["By our own rule, a cell is partly crystallised if its cations' strongest Bragg peak is over half a perfect crystal's. Glassy ones have 0.15 to 0.4 of it, and some lie between.", "The hybrid's gaps of these glasses can miss those of real films by about 2 eV either way. Silica's is 9.9 eV against a measured 8.9 (Afanas'ev and Stesmans, 2000), and MgO's barriers on GaN are 2.3 eV for holes and 0.1 for electrons, against a measured 1.2 and 2.8 (Supardan and colleagues, 2019)."], "quench_ps": 13.8, "partly_crystallised": false, "density_g_cm3": 9.519, "optical_permittivity_zz": 4.002, "gap_ev": {"r2scan": 3.016, "hse06": 3.86, "dielectric_dependent_pbe0": 4.578, "dielectric_dependent_pbe0_with_vibrations": 4.523}, "cations": {"Lu": {"anions_around": 5.905, "median_bond_angstrom": 2.237}}, "largest_force_left_ev_angstrom": 0.041, "structure_from_learned_potential": {"lattice_angstrom": [[11.325, 0.0, 0.0], [0.0, 11.325, 0.0], [0.0, 0.0, 11.325]], "sites_fractional": [["Lu", 0.5198, 0.2558, 0.243], ["O", 0.7021, 0.7912, 0.0634], ["Lu", 0.8055, 0.3891, 0.208], ["Lu", 0.625, 0.8039, 0.7965], ["Lu", 0.8553, 0.8132, 0.5438], ["O", 0.1916, 0.3874, 0.4251], ["O", 0.7702, 0.6834, 0.7963], ["Lu", 0.0159, 0.29, 0.402], ["O", 0.5833, 0.6259, 0.2096], ["O", 0.2032, 0.8486, 0.3782], ["O", 0.7098, 0.68, 0.4597], ["Lu", 0.6906, 0.5122, 0.7611], ["O", 0.854, 0.2008, 0.5106], ["O", 0.932, 0.94, 0.426], ["O", 0.6905, 0.8982, 0.6293], ["Lu", 0.4596, 0.3181, 0.7336], ["Lu", 0.8367, 0.5208, 0.4749], ["Lu", 0.1161, 0.552, 0.4996], ["Lu", 0.357, 0.343, 0.4811], ["Lu", 0.1825, 0.158, 0.7988], ["O", 0.6347, 0.1482, 0.3542], ["Lu", 0.5448, 0.5435, 0.4089], ["O", 0.1009, 0.3183, 0.866], ["O", 0.2174, 0.6607, 0.6237], ["Lu", 0.8632, 0.7119, 0.9565], ["O", 0.1348, 0.7518, 0.1321], ["O", 0.8816, 0.3016, 0.0458], ["O", 0.8874, 0.2257, 0.2742], ["Lu", 0.6525, 0.0742, 0.7384], ["Lu", 0.0801, 0.7441, 0.7563], ["O", 0.9724, 0.8866, 0.6701], ["Lu", 0.7253, 0.7418, 0.2497], ["Lu", 0.3496, 0.9008, 0.7961], ["Lu", 0.2172, 0.1161, 0.2794], ["O", 0.7476, 0.9412, 0.8613], ["Lu", 0.0174, 0.5983, 0.2019], ["O", 0.1752, 0.5946, 0.319], ["Lu", 0.9799, 0.1492, 0.1138], ["Lu", 0.682, 0.9843, 0.0326], ["O", 0.4332, 0.8539, 0.1901], ["Lu", 0.6863, 0.2804, 0.4929], ["O", 0.3683, 0.3326, 0.1102], ["N", 0.4598, 0.4709, 0.6023], ["Lu", 0.9775, 0.438, 0.9513], ["O", 0.3625, 0.622, 0.1028], ["O", 0.9501, 0.4688, 0.3225], ["N", 0.1039, 0.0083, 0.1728], ["O", 0.6654, 0.8965, 0.3421], ["Lu", 0.2536, 0.3667, 0.965], ["Lu", 0.0461, 0.8689, 0.2809], ["O", 0.6204, 0.1329, 0.9233], ["O", 0.7545, 0.4179, 0.6128], ["N", 0.2306, 0.7768, 0.8681], ["Lu", 0.4385, 0.1013, 0.9597], ["Lu", 0.1348, 0.9204, 0.0025], ["Lu", 0.9092, 0.2962, 0.6823], ["O", 0.1326, 0.4792, 0.0823], ["O", 0.0267, 0.6144, 0.8862], ["O", 0.5614, 0.2033, 0.6157], ["Lu", 0.0724, 0.0136, 0.5595], ["Lu", 0.3863, 0.6075, 0.7321], ["O", 0.0405, 0.0823, 0.9371], ["N", 0.429, 0.4286, 0.3111], ["O", 0.5106, 0.0924, 0.1377], ["O", 0.1193, 0.1326, 0.4283], ["O", 0.3507, 0.2427, 0.8722], ["O", 0.9928, 0.4137, 0.5539], ["O", 0.8216, 0.0331, 0.1478], ["Lu", 0.2079, 0.6369, 0.9856], ["O", 0.8051, 0.1726, 0.7857], ["Lu", 0.4952, 0.482, 0.1268], ["Lu", 0.3015, 0.8119, 0.5311], ["O", 0.9626, 0.6609, 0.5392], ["Lu", 0.8054, 0.0675, 0.3379], ["N", 0.6961, 0.4247, 0.3676], ["Lu", 0.506, 0.7476, 0.0489], ["O", 0.4652, 0.0492, 0.7531], ["O", 0.3045, 0.2408, 0.6352], ["O", 0.5107, 0.9002, 0.9352], ["Lu", 0.2387, 0.4216, 0.2424], ["O", 0.8353, 0.4153, 0.8325], ["O", 0.028, 0.1355, 0.6908], ["Lu", 0.3094, 0.7269, 0.2629], ["O", 0.5323, 0.651, 0.8671], ["O", 0.589, 0.3868, 0.8505], ["O", 0.9826, 0.8479, 0.9092], ["N", 0.244, 0.9643, 0.6412], ["Lu", 0.3911, 0.0842, 0.5798], ["O", 0.4285, 0.7049, 0.4204], ["O", 0.2719, 0.0235, 0.9187], ["Lu", 0.5738, 0.8132, 0.5054], ["O", 0.4609, 0.7829, 0.6698], ["O", 0.3066, 0.5106, 0.8712], ["Lu", 0.7235, 0.2888, 0.938], ["O", 0.1289, 0.264, 0.2168], ["O", 0.3865, 0.1679, 0.3718], ["O", 0.873, 0.555, 0.0813], ["Lu", 0.9221, 0.0106, 0.8137], ["O", 0.6366, 0.3489, 0.1144], ["O", 0.9091, 0.7374, 0.2626], ["Lu", 0.5062, 0.9915, 0.2987], ["O", 0.444, 0.9412, 0.4694]]}, "structure_after_r2scan": {"lattice_angstrom": [[11.18, 0.121, 0.147], [0.121, 11.593, -0.472], [0.147, -0.472, 11.189]], "sites_fractional": [["Lu", 0.5435, 0.264, 0.2719], ["O", 0.7085, 0.8052, 0.0683], ["Lu", 0.8002, 0.3826, 0.2239], ["Lu", 0.6329, 0.8057, 0.7769], ["Lu", 0.869, 0.8142, 0.5085], ["O", 0.1763, 0.3868, 0.4198], ["O", 0.7741, 0.6834, 0.81], ["Lu", 0.0057, 0.2911, 0.4124], ["O", 0.6035, 0.607, 0.1477], ["O", 0.1909, 0.8557, 0.3949], ["O", 0.702, 0.664, 0.4321], ["Lu", 0.6804, 0.5233, 0.7964], ["O", 0.859, 0.2176, 0.5265], ["O", 0.9359, 0.9625, 0.4193], ["O", 0.7109, 0.8739, 0.6108], ["Lu", 0.4443, 0.3398, 0.7424], ["Lu", 0.8204, 0.5238, 0.4946], ["Lu", 0.1073, 0.5516, 0.5007], ["Lu", 0.3339, 0.3261, 0.4833], ["Lu", 0.1945, 0.139, 0.7882], ["O", 0.6365, 0.1388, 0.3822], ["Lu", 0.5211, 0.524, 0.433], ["O", 0.0798, 0.3264, 0.8476], ["O", 0.2116, 0.6657, 0.617], ["Lu", 0.868, 0.733, 0.9613], ["O", 0.1321, 0.7494, 0.1374], ["O", 0.8845, 0.3144, 0.0503], ["O", 0.8833, 0.2265, 0.2776], ["Lu", 0.662, 0.0746, 0.738], ["Lu", 0.0745, 0.743, 0.7505], ["O", 0.9864, 0.885, 0.6515], ["Lu", 0.7318, 0.7195, 0.2347], ["Lu", 0.3696, 0.9036, 0.808], ["Lu", 0.2199, 0.1249, 0.2741], ["O", 0.752, 0.9465, 0.851], ["Lu", 0.0155, 0.6042, 0.2183], ["O", 0.1764, 0.5934, 0.3227], ["Lu", 0.9822, 0.1571, 0.1088], ["Lu", 0.6704, 0.9886, 0.0268], ["O", 0.4302, 0.8473, 0.1892], ["Lu", 0.6847, 0.2818, 0.5214], ["O", 0.3606, 0.3243, 0.0876], ["N", 0.4305, 0.4627, 0.5997], ["Lu", 0.9644, 0.4574, 0.9574], ["O", 0.3639, 0.6143, 0.0972], ["O", 0.9372, 0.4764, 0.33], ["N", 0.1038, 0.0138, 0.1712], ["O", 0.67, 0.8874, 0.3325], ["Lu", 0.2326, 0.37, 0.9503], ["Lu", 0.0523, 0.8774, 0.2751], ["O", 0.6044, 0.1386, 0.9182], ["O", 0.7089, 0.4516, 0.6235], ["N", 0.2431, 0.7706, 0.8605], ["Lu", 0.4286, 0.154, 0.997], ["Lu", 0.1458, 0.9291, 0.996], ["Lu", 0.9356, 0.2918, 0.7039], ["O", 0.1249, 0.4864, 0.0787], ["O", 0.028, 0.6197, 0.8844], ["O", 0.5628, 0.209, 0.6487], ["Lu", 0.0876, 0.0096, 0.5443], ["Lu", 0.3738, 0.6153, 0.7282], ["O", 0.0562, 0.0826, 0.9299], ["N", 0.4177, 0.41, 0.3185], ["O", 0.5239, 0.0931, 0.1471], ["O", 0.1225, 0.1444, 0.4303], ["O", 0.3424, 0.2406, 0.8611], ["O", 0.9809, 0.4198, 0.5687], ["O", 0.8201, 0.0451, 0.1326], ["Lu", 0.2071, 0.64, 0.9814], ["O", 0.8172, 0.1728, 0.7959], ["Lu", 0.502, 0.4632, 0.0816], ["Lu", 0.3041, 0.8122, 0.5376], ["O", 0.9514, 0.6568, 0.5519], ["Lu", 0.8056, 0.0661, 0.3281], ["N", 0.6755, 0.3959, 0.377], ["Lu", 0.5147, 0.7382, 0.0403], ["O", 0.5041, 0.9911, 0.7122], ["O", 0.3061, 0.234, 0.6383], ["O", 0.524, 0.885, 0.9298], ["Lu", 0.2393, 0.4195, 0.2394], ["O", 0.8253, 0.4121, 0.8403], ["O", 0.0343, 0.1273, 0.6876], ["Lu", 0.3119, 0.7233, 0.2609], ["O", 0.5318, 0.6493, 0.8497], ["O", 0.5722, 0.4013, 0.8938], ["O", 0.9901, 0.8577, 0.9028], ["N", 0.2549, 0.9779, 0.6564], ["Lu", 0.4098, 0.079, 0.5824], ["O", 0.4262, 0.694, 0.4102], ["O", 0.2946, 0.0329, 0.9355], ["Lu", 0.5782, 0.8074, 0.4898], ["O", 0.4646, 0.7661, 0.6551], ["O", 0.309, 0.4979, 0.8596], ["Lu", 0.7246, 0.2863, 0.9412], ["O", 0.1293, 0.263, 0.2066], ["O", 0.3911, 0.1561, 0.3767], ["O", 0.871, 0.593, 0.0904], ["Lu", 0.9309, 0.0089, 0.8054], ["O", 0.6367, 0.3328, 0.1203], ["O", 0.9125, 0.7479, 0.3014], ["Lu", 0.5088, 0.9888, 0.2984], ["O", 0.4384, 0.9301, 0.4602]]}, "run_times": ["r²SCAN and HSE06 on the channel's crystal in our DFT code (4 atoms): 11 s on 16 vCPUs (Intel Xeon).", "melt, quench and vibrations of the glass with PET-MAD, 6 runs (102 atoms): 1,807 to 3,813 s each on 4 vCPUs (AMD EPYC).", "r²SCAN relaxation of the glass in our DFT code, 6 runs (102 atoms): 217 to 695 s each on 16 vCPUs (AMD EPYC).", "levels of the glass in our DFT code, once with HSE06 and twice with dielectric-dependent PBE0, 6 runs (102 atoms): 584 to 1,230 s each on 16 vCPUs (AMD EPYC, Intel Xeon).", "melt and quench of the insulator on the channel with PET-MAD, 10 runs (281 atoms): 1,352 to 1,628 s each on 16 vCPUs (AMD EPYC).", "r²SCAN relaxation of the stack in our DFT code, 10 runs (371 atoms): 505 to 1,163 s each on 16 vCPUs (AMD EPYC, Intel Xeon)."]}